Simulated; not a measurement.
{"formula": "InVO4", "space_group": "Cmcm", "property": "a first look at the mean thermal expansion and, from orthorhombic up, each axis's", "method": {"name": "quasi-harmonic phonons in a learned potential, starting from the crystal as relaxed in r²SCAN", "program": "the learned potential PET-OMat", "settings": {"potential": "PET-OMat"}, "run_in": "PET-OMat", "by_quantity": ["bulk modulus: PET-OMat, Reuss's bound at 300 K, on a structure that the potential relaxed and DFT didn't", "Grüneisen parameter: PET-OMat, quasi-harmonic to first order, on a structure that the potential relaxed and DFT didn't, at 300 K", "heat capacity: PET-OMat, quasi-harmonic to first order, at constant pressure, on a structure that the potential relaxed and DFT didn't, at 300 K", "linear thermal expansion: PET-OMat, quasi-harmonic to first order, on a structure that the potential relaxed and DFT didn't, at 300 K; a mean over directions", "mean linear thermal expansion: PET-OMat, quasi-harmonic to first order, on a structure that the potential relaxed and DFT didn't; a mean over directions"], "in_general": "The potential, not DFT, relaxes the crystal, whose phonons are calculated with it pulled and pushed. Grüneisen's relation gives the expansion, at the volume of 0 K. A potential's phonons can change erratically with strain. Which axis expands most is often wrong. The potential gives the forces and stresses. Our own scripts relax the crystal and take its compliance and force constants by finite differences, phonopy interpolates those, and the scripts sum over the modes.", "caveats": ["This first-order formula was chosen here over the full quasi-harmonic one because it matched measured expansions better, and this crystal may have been among those compared."]}, "caution": "Some of these results are doubtful; see the notes after them.", "structure": {"cell": {"a": 5.745, "b": 8.523, "c": 6.645}, "sites": [["In", "4a", 0, 0, 0], ["V", "4c", 0, 0.3599, 0.25], ["O", "8f", 0, 0.248, 0.0458], ["O", "8g", 0.2431, 0.9752, 0.25]], "relaxed_in": "r²SCAN", "starting_structure": "a measured one from the Crystallography Open Database"}, "values": {"mean_linear_thermal_expansion_at_300_K_by_a_learned_potential_in_10⁻⁶/K": 5.0, "mean_linear_thermal_expansion_from_300_to_1000_K_by_a_learned_potential_in_10⁻⁶/K": 6.3, "mean_Grüneisen_parameter_at_300_K_by_a_learned_potential": 0.49, "thermal_pressure_coefficient_at_300_K_by_a_learned_potential_in_MPa/K": 1.06, "Reuss_bulk_modulus_at_300_K_by_a_learned_potential_in_GPa": "70.1 (and 71.4 at 0 K without vibrations)", "heat_capacity_at_constant_pressure_at_300_K_by_a_learned_potential_in_J/(K·mol_of_atoms)": 18.9, "thermal_expansion_along_a_at_300_K_by_a_learned_potential_in_10⁻⁶/K": 3.0, "thermal_expansion_along_b_at_300_K_by_a_learned_potential_in_10⁻⁶/K": 2.5, "thermal_expansion_along_c_at_300_K_by_a_learned_potential_in_10⁻⁶/K": 9.6}, "notes_on_the_results": {"notes": ["Thermal expansion, quasi-harmonic to first order, in the learned potential PET-OMat, which learned PBE. The potential itself relaxed the crystal, to 14.37 Å³ per atom, and every value here is for that structure, which DFT didn't relax. The phonons are on a dense mesh, with the crystal pulled and pushed a little. The axes are those of its cell in Cmcm, with a = 5.83, b = 8.75 and c = 6.76 Å. The values along them are very unsure: the length of our pulls alone can part two equivalent directions by 10 × 10⁻⁶/K, as it did when hcp Zr was treated as orthorhombic. It leaves out electrons, spins, defects, melting and other changes of phase, and any anharmonicity beyond the modes' shift with strain. PET-OMat learned the oxides and fluorides of V with a Hubbard U.", "At 300 K the mean linear coefficient is 5.0 × 10⁻⁶/K: 3.0 along a, 2.5 along b and 9.6 along c. The mean coefficient is 1.3 at 100 K, 3.7 at 200 K, 5.7 at 400 K, 6.1 at 500 K, 6.5 at 700 K, 6.8 at 1000 K and 6.9 at 1300 K, and averages 6.3 from 300 to 1000 K. The modes and the stiffness are kept as at 0 K, so a real crystal's coefficient usually rises further when hot.", "At 300 K the coefficient is the mean Grüneisen parameter, 0.49, times the heat capacity, 2.17 J/(K cm³), over three times the bulk modulus, 70.5 GPa by Reuss's bound, all at the volume that zero-point motion gives at 0 K. The first two multiply to the thermal pressure coefficient, by which the pressure rises at fixed volume: 1.06 MPa/K.", "The lowest third of the modes, at 136 cm⁻¹ on average and with 42% of their kinetic energy on O, have a Grüneisen parameter of 0.09, and add 0.4 × 10⁻⁶/K to the mean coefficient. For the middle third (300 cm⁻¹, 77% on O) those are 0.73 and 2.8, and for the highest (670 cm⁻¹, 81% on O) 0.88 and 1.9.", "If the cell were held, the thermal pressure would grow by 1.30 along a, 0.74 along b and 1.45 along c, in MPa/K. The compliances that turn that into strain, at the volume of 0 K, are S₁₁ = 7.68, S₂₂ = 12.8, S₃₃ = 10.1, S₁₂ = −3.66, S₁₃ = −2.97 and S₂₃ = −1.57 per TPa.", "Zero-point motion changes the static crystal's volume by +0.65%, and warming to 300 K by a further +0.22%. That takes the bulk modulus from the static crystal's 71.4 GPa to 70.1. The heat capacity at 300 K is 18.9 J/(K·mol of atoms) at constant volume, and 18.9 at constant pressure."], "on_the_method": {"caveats": ["The phonons are on a dense mesh, with the crystal pulled and pushed a little. The axes are those of its cell in Cmcm, with a = 5.83, b = 8.75 and c = 6.76 Å. The values along them are very unsure: the length of our pulls alone can part two equivalent directions by 10 × 10⁻⁶/K, as it did when hcp Zr was treated as orthorhombic. It leaves out electrons, spins, defects, melting and other changes of phase, and any anharmonicity beyond the modes' shift with strain."]}}, "run_times": {"this_calculation": ["The learned potential PET-OMat, relaxation (12 atoms): 10 s on 4 vCPUs (Intel Xeon).", "The learned potential PET-OMat, relaxation, and quasi-harmonic phonons in supercells (12-atom unit cell): 93 s on 4 vCPUs (Intel Xeon).", "Together these used 6.9 vCPU-minutes."]}}